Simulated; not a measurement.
{"defect": "interstitial O", "place": "6.2 Å from the electrode's outer plane at interface 1, in the amorphous Al₂O₃", "stack": "amorphous Al₂O₃ between Mo(110) electrodes with 6.2 more O per nm²", "series": ["Interstitial O, in a stack of amorphous Al₂O₃ between Mo(110) electrodes with 6.2 more O per nm², by its depth", "Interstitials in the middle of the oxide, in a stack of amorphous Al₂O₃ between Mo(110) electrodes with 6.2 more O per nm², by the element", "Interstitial O in the middle of the oxide, for amorphous Al₂O₃ between electrodes, by the electrode"], "model": "The clean cell has 259 atoms and an area of 112 Å², with sides of 10.3 and 10.9 Å. It repeats the electrode and the oxide with no vacuum, so it's a shorted capacitor with two interfaces, whose outer planes of metal are 19.3 Å apart. The electrode is 5 atomic planes of bcc Mo(110). It has r²SCAN's lattice. The oxide has 7 O atoms beyond its formula for each interface. So thin a glass lies partly in layers along the electrodes. The learned potential PET-MAD melted the oxide and cooled it over 19 ps to its bulk's density, with springs that kept the electrode whole and the layers from mixing. r²SCAN took one of 3 such stacks, in which less space charge was frozen than in the lowest, tried 14 local disturbances on it (none of the last round lowered it by over 0.06 eV), and relaxed its atoms and period. It is one model, and a real interface has many structures. A barrier comes from a straight line through the oxide's inner potentials, extended towards the metal, though in a glass they can bend. ", "method": "Plane-wave PAW DFT, with waves that fade out about a cutoff of 510 eV and end at 561, a shifted 2×2×1 k-mesh and 0.2 eV of Gaussian smearing, extrapolated to none. The meta-GGA r²SCAN and the screened hybrid HSE06 each relaxed all the atoms, and the meta-GGA LAK is a single point on r²SCAN's structures. Each functional's last run had a search for lower electronic states, and a free spin unless a note says otherwise. A hybrid gives the oxide the widest gap of these, and is the least suited to the metal. The learned potential PET-MAD relaxed 44 starts at this site. r²SCAN relaxed 3 of the resulting forms, and then the lowest with its ions moved as for a higher and a lower charge. HSE06 began from r²SCAN's lowest, from any near rival of another charge, and with those moves if a level lay near the Fermi level. Before r²SCAN's lowest form was chosen, another learned potential relaxed 64 distortions of the best so far, and r²SCAN relaxed 1 of the new forms that it gave. The lattice is the clean stack's. Every formation energy includes r²SCAN's step to a 4×4×1 mesh, which is −0.01 eV. The oxide's band edges are its bulk's in the same functional, lined up by the potential at its inner atoms. A glass's lie in the tails of its bands. The cell is neutral, so any charge on the defect comes from the electrodes, whose Fermi level sets it. Every value is for this cell's 8.9 × 10¹³ defects per cm², with no correction to a lone defect. Inside the oxide that density favours smaller charges, lowers a positive defect's levels and raises a negative one's. No value has vibrations or temperature.", "known_errors": "Against 10 measured barriers for electrons, in stacks with stoichiometric interfaces, HSE06 was 1.34 eV off on average (42% of their size), mostly too low. That failed our check, as it did no better between like cases than predicting no change. Against 8 measured barriers for electrons, in stacks with oxidised interfaces, HSE06 was 0.80 eV off on average (25% of their size), mostly too low. That failed our check, as it did no better between like cases than predicting no change. A defect's shift of the barrier had the measured sign in 9 of 9 cases in HSE06, as a median over sites, though 7 of those medians were under 0.1 eV. No formation energy or size of a shift was checked. Where this model's barriers differ from a real gate's, a defect inside the oxide can take another charge there, and its energy differs by about its charge times that. In r²SCAN, doubling the cell's area (at one k-point) lowered the formation energies of charged defects inside the oxide by 0.07 to 0.21 eV in HfO₂ (four cases, averaging 3.5% of their mean size) and by 0.4 to 0.5 eV in SiO₂ (three, 23%). It moved two in amorphous Al₂O₃ by −0.1 and +0.7 eV, the second of which had rebuilt the small cell's glass, and two at an interface by up to 0.06 eV. A harder search, from other random starts, agreed within 0.02 eV in 22 of 23 sampled cases, and lowered one O vacancy in a glass by 1.4 eV (23%). Both used only PET-MAD. Further starts from another learned potential lowered 5 of 50 cases by over 0.1 eV, by a median of 0.4 eV (19%) and up to 4.8, and the method says whether this case had those. No search annealed, so a lower form can still be missed, above all in a glass.", "notes": ["In HSE06 and r²SCAN the bonding also changed over 5 Å from the defect (Al186–O190), which is particular to this model, and the bands' shifts include that dipole.", "By a continuum model that is good to about a factor of two, with a charge of −2 its periodic copies raise the formation energy by roughly 0.3 eV, against a lone defect's between the same electrodes.", "Only places within 3 to 4 Å of one void were tried, and in a glass a search from 1 Å away has ended half an eV apart."], "conventions": "A formation energy exchanges atoms with O₂ molecules. Edges and peaks count from the Fermi level, and the near atoms' places from the defect, with z rising through the oxide from interface 1 to 2. The barrier runs from the Fermi level to the oxide's conduction edge, and HSE06's is for its own relaxed stack. The bands' shift fades towards a far electrode because the two are shorted. A peak is one in the density of Kohn–Sham states on the oxide's atoms near the defect, between −5 and +2.8 eV, and isn't a charge transition level. An orbital of both spins that lay wholly on those atoms would count as two states. The defect's charge state counts from the clean site, and is inferred from the count of electrons, the spin and the electrode's gain of Bader electrons, where those agree. Other charge states are given if they were found within 0.7 eV in r²SCAN, or 0.35 in HSE06. The electrode's gain is a tenth to four fifths of the charge, since the oxide's polarisation offsets part of it, and its outer layer can take part.", "formation_energy_eV": {"HSE06": -3.22, "LAK": -3.69, "r²SCAN": -3.65}, "inferred_charge_state": {"HSE06": "−2", "LAK": "−2", "r²SCAN": "−2"}, "electron_barrier_of_the_clean_interface_eV": {"HSE06": 1.69, "LAK": 1.5, "r²SCAN": 1.46}, "agreement_of_the_functionals": {"formation_energy": "the same sign in all, with a spread of 0.47 eV, or 13% of its mean size"}, "relaxed_structure": {"HSE06": {"bonds_angstrom": {"O260": {"Al174": 1.74, "Al199": 1.8, "Al241": 1.93}}, "new_bonds_between_host_atoms_angstrom": {"O86–Al174": 1.84, "Al123–O240": 1.92, "Al126–O189": 2.27, "O149–Al199": 2.13, "O152–Al169": 1.91, "Al186–O190": 1.82}, "broken_bonds_angstrom": {"O86–Al116": 2.66, "Al123–O190": 3.49, "O144–Al241": 2.62, "O147–Al174": 3.45, "O152–Al174": 3.48, "O155–Al199": 2.67, "Al169–O248": 2.38, "Al199–O240": 3.25}, "largest_move_of_a_host_atom_angstrom": {"within 5 Å": 1.54, "beyond": 0.55}, "near_atoms_angstrom": {"O260": [0.0, 0.0, 0.0], "Al174": [1.24, -1.2, 0.21], "Al199": [-0.39, 1.61, 0.71], "Al241": [-1.69, -0.36, -0.85], "O149": [-1.92, 1.46, -0.77], "O139": [-1.66, 1.17, 1.89], "O152": [-0.95, -0.87, -2.47], "O196": [-0.61, -1.78, 2.07], "O191": [0.53, -2.81, 0.05], "O164": [0.88, 1.99, 2.05], "O189": [-2.0, -2.19, -0.69], "O180": [0.24, 3.04, -0.05], "O172": [2.73, -1.25, -0.77], "Al132": [-1.27, -0.31, 2.82], "O86": [2.06, -1.47, 1.84], "O151": [-3.19, -0.22, 0.37], "Al201": [0.36, -0.14, -3.39]}}, "r²SCAN": {"bonds_angstrom": {"O260": {"Al174": 1.73, "Al199": 1.79, "Al241": 2.08}}, "new_bonds_between_host_atoms_angstrom": {"O86–Al174": 1.86, "Al96–O209": 2.23, "Al123–O240": 1.93, "Al136–O155": 2.01, "O149–Al199": 2.04, "O152–Al169": 1.89, "Al186–O190": 1.83}, "broken_bonds_angstrom": {"O86–Al116": 2.68, "Al123–O190": 3.5, "O147–Al174": 3.43, "O152–Al174": 3.46, "O155–Al199": 2.77, "O155–Al204": 2.41, "Al199–O240": 3.25}, "largest_move_of_a_host_atom_angstrom": {"within 5 Å": 1.6, "beyond": 0.48}}}, "other_minima_without_the_electronic_search": {"HSE06": [{"eV_higher": 0.2, "bonded_to": "three Al"}], "r²SCAN": [{"eV_higher": 0.23, "bonded_to": "three Al"}, {"eV_higher": 4.56, "bonded_to": "two Al and one O"}]}, "electrons": {"HSE06": {"oxide_edges_nearest_the_defect_in_the_clean_stack_eV": {"valence": -3.78, "conduction": 1.66}, "those_edges_as_the_layer_of_defects_shifts_them_eV": {"valence": -3.14, "conduction": 2.29}, "peaks_that_it_adds_in_that_gap": "none found", "bader_electrons_gained_by_the_electrode": -0.89, "bader_charges": {"O260": -1.72, "Al174": 2.57, "Al199": 2.58, "Al241": 2.58}, "their_changes_from_the_clean_stack": {"Al174": 0.01, "Al199": 0.01, "Al241": 0.0}, "spin_on_the_near_atoms_muB": 0.0, "shift_of_the_oxide's_bands_eV_by_distance_from_that_interface": {"4 Å": 0.62, "8 Å": 0.63, "11 Å": 0.67, "13 Å": 0.5, "16 Å": 0.22}}, "LAK": {"oxide_edges_nearest_the_defect_in_the_clean_stack_eV": {"valence": -3.0, "conduction": 1.49}, "those_edges_as_the_layer_of_defects_shifts_them_eV": {"valence": -2.4, "conduction": 2.08}, "peaks_that_it_adds_in_that_gap": "none found", "bader_electrons_gained_by_the_electrode": -0.9, "bader_charges": {"O260": -1.73, "Al174": 2.59, "Al199": 2.59, "Al241": 2.6}, "their_changes_from_the_clean_stack": {"Al174": 0.01, "Al199": 0.01, "Al241": 0.0}, "spin_on_the_near_atoms_muB": 0.0, "shift_of_the_oxide's_bands_eV_by_distance_from_that_interface": {"4 Å": 0.66, "8 Å": 0.61, "11 Å": 0.68, "13 Å": 0.51, "16 Å": 0.24}}, "r²SCAN": {"oxide_edges_nearest_the_defect_in_the_clean_stack_eV": {"valence": -2.93, "conduction": 1.44}, "those_edges_as_the_layer_of_defects_shifts_them_eV": {"valence": -2.34, "conduction": 2.03}, "peaks_that_it_adds_in_that_gap": "none found", "bader_electrons_gained_by_the_electrode": -0.86, "bader_charges": {"O260": -1.72, "Al174": 2.58, "Al199": 2.58, "Al241": 2.6}, "their_changes_from_the_clean_stack": {"Al174": 0.01, "Al199": 0.01, "Al241": 0.0}, "spin_on_the_near_atoms_muB": 0.0, "shift_of_the_oxide's_bands_eV_by_distance_from_that_interface": {"4 Å": 0.65, "8 Å": 0.61, "11 Å": 0.66, "13 Å": 0.5, "16 Å": 0.23}}}, "run_times": ["search of the defect's forms with the learned potential PET-MAD (260 atoms): 687 s on 16 vCPUs (AMD EPYC).", "relaxation with r²SCAN, 8 runs (259 to 260 atoms): 69 to 1,848 s each on 16 vCPUs (AMD EPYC, Intel Xeon).", "single point with r²SCAN, 5 runs (259 to 260 atoms): 315 to 1,430 s each on 16 vCPUs (AMD EPYC).", "relaxations with a learned potential, and not DFT (260 atoms): 15 s on one shared H100.", "single point with HSE06, 3 runs (259 to 260 atoms): 155 to 163 s each on one H200.", "relaxation with HSE06 (259 atoms): 38 s on one H100.", "single point with HSE06 (259 atoms): 148 s on one H100.", "relaxation with HSE06, 3 runs (259 to 260 atoms): 35 to 62 s each on one H200.", "single point with LAK, 3 runs (259 to 260 atoms): 894 to 2,088 s each on 16 vCPUs (AMD EPYC, Intel Xeon)."]}